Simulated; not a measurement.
{"formula": "CaLa2S2F4", "space_group": "I4/mmm", "property": "spin–orbit splittings at the band edges", "method": {"name": "r²SCAN with spin–orbit coupling", "program": "dft", "known_error": "In our tests on 11 semiconductors with no atom heavier than tellurium, r²SCAN's split-off energies were typically 5% under the measured ones (in Carrier and Wei, arXiv:cond-mat/0403409), while its gaps are usually too narrow, and its spin splittings have had only one test against measurement (Sakano et al., arXiv:1205.3005)."}, "notes": ["The bands, and so the gap, were made self-consistent with spin–orbit coupling, with no atom moved.", "The crystal has an inversion, which with time reversal keeps every level twofold, so no band's spins are split.", "Coordinates of k are in the reciprocal axes of the conventional cell.", "The remaining notes are on the crystal's structure and ground state.", "The gap in r²SCAN is typically 20 to 30% too narrow, by our tests."], "values": {"r²SCAN_gap_without_the_coupling_eV": 2.15, "r²SCAN_gap_with_the_coupling_eV": 2.1, "valence_top_at": "zone-boundary point k = (0, 0, 1)", "conduction_bottom_at": "zone-boundary point k = (0, 0, 1)", "valence_spin_splitting_meV": 0, "valence_spin_splitting_coefficient_α_eV_Å": 0, "conduction_spin_splitting_meV": 0, "conduction_spin_splitting_coefficient_α_eV_Å": 0}, "structure": {"cell": {"a": 3.995, "c": 19.458}, "sites": [["Ca", "2a", 0, 0, 0], ["La", "4e", 0, 0, 0.3482], ["S", "4e", 0, 0, 0.1956], ["F", "8g", 0, 0.5, 0.0675]], "relaxed_in": "r²SCAN", "starting_structure": "a calculated one, made by putting other elements into a structure from the Materials Project or the Crystallography Open Database and relaxing it with the learned potential PET-OMat"}, "ground_state": {"method": "r²SCAN", "program": "dft", "energy_above_hull_meV_per_atom": 5, "magnetic_order": "none"}, "notes_on_the_results": {"notes": ["Without the coupling, the valence edge at the zone-boundary point k = (0, 0, 1) has three levels within 301 meV. With it, the second pair of levels there lies 102 meV lower than the first, and the third 372 meV lower. The closest fit to one threefold level has a split-off energy of 160 meV. That doesn't count as a value, since levels so far apart may be unrelated, and fit by chance.", "Without the coupling, the conduction edge isn't a threefold level that lies clear of the other bands, so it gets no split-off energy."]}, "run_times": {"this_property": ["r²SCAN+SOC single point with band energies (9 atoms, 64 k-points, with a search for the band edges over many further k-points): 10 s on 16 vCPUs (AMD EPYC)."]}}